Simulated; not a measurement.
{"material": "amorphous SiO₂/largely crystalline HfO₂ with an oxide layer of 50% Eu and 50% Nb", "family": "dipole layers between amorphous silica and largely crystalline hafnia", "design": {"dopant": "Eu", "codopant": "Nb", "share": 50}, "added_cations_1e14_per_cm2": {"Eu": 3.63, "Nb": 3.63}, "method": "Learned potentials made this structure. NEP89 quenched the two films, and PET-MAD relaxed them, and then, with every mass set to 25 u, melted the middle of the stack at 5000 K, held it at 3200 K for 4.5 ps, cooled it to 1400 K in 9 ps and then to 100 K, and relaxed it. r²SCAN in VASP at 420 eV (PAW, Γ point, dipole correction) then relaxed it for up to 12 steps, towards 0.12 eV/Å. Atoms tagged 0 stayed where the potentials put them, and those tagged 2 moved as one body. A threshold shift is the vacuum step of a blank, which is the same stack with a layer of HfO₂, less this stack's. The learned potential is poor for open 4f shells, so it melted Y in place of Eu, and only the DFT relaxation tells the two apart. There Eu is trivalent, with its 4f electrons held in the core, so their levels are left out of the gap. Our DFT code has no PAW file of Eu, Gd or Yb with 4f in the core, so VASP calculated these cells. The undoped ones are our DFT code's.", "check_against_measurements": "This method missed its check: for six elements, differences between mean shifts were 0.32 V off, where 0.25 was allowed and predicting no change gives 0.44. That supports a large change's direction, and not its size. The other quantities are unchecked. No measured shift was compared for Eu. No measured shift was compared for Nb.", "limits": "There is no silicon channel, gate metal or fixed charge, and the layer was put at the interface by hand. The potentials have no explicit long-range electrostatics. PET-MAD's energies favour large dipoles more than r²SCAN's do, so it probably exaggerates differences between layers. The slab's free faces can set its gap. The melt's height is fixed by an assumed volume for each oxide, which the added thickness mostly repeats.", "note": "This is one small glass. Its step scatters from glass to glass by 0.6 to 1.2 V, depending on the layer, so only the mean of many is a prediction. A state's shares are of its weight inside VASP's PAW spheres, and another division would give other shares.", "zero_of_the_shifts": "The blank only adds HfO₂ to HfO₂, which should shift nothing, yet its vacuum step lies 0.26 ± 0.05 V from that of the stack with no layer, for an unknown cause. So the zero of these shifts is unsure by about that much, and those from the blank were mostly more negative than the measured ones. This layer's mean shift is negative from the blank and positive from the stack with no layer, so the calculation doesn't show which way it moves a threshold.", "threshold_shift_of_all_cells_V": {"mean": -0.213, "standard_error": 0.067, "cells": 127, "mean_from_the_stack_with_no_layer": 0.052}, "r2SCAN": {"vacuum_step_hafnia_less_silica_eV": -0.647, "slab_gap_eV": 3.261, "highest_filled_state_shares": {"O": 0.89, "Si": 0.0, "Hf": 0.07, "Eu": 0.04, "Nb": 0.0}, "lowest_empty_state_shares": {"O": 0.16, "Si": 0.01, "Hf": 0.0, "Eu": 0.07, "Nb": 0.76}, "threshold_shift_V": -1.356, "largest_force_left_eV_per_angstrom": 0.088, "dopants": {"Eu": {"effective_coordination_number": 6.08, "oxygen_bond_angstrom": 2.338, "share_of_its_oxygens_on_Si": 0.14, "share_of_its_oxygens_on_Hf": 0.59}, "Nb": {"effective_coordination_number": 4.26, "oxygen_bond_angstrom": 1.903, "share_of_its_oxygens_on_Si": 0.35, "share_of_its_oxygens_on_Hf": 0.24}}, "Si_O_Si_bridges": 44, "oxygens_on_one_Si": 8, "O_O_bonds": 0}, "structure_from_the_learned_potentials": {"cell_angstrom": [10.5, 10.5, 30.0], "elements": "O O Si O Si Si Si O O O O Si O O O O O O O Si O Si O Si O Si Si O O Si O Si O O O O O Si O O Si O Si Si O O Si O O O O Si Si O O O Si O Si O O O O O O O O Si O Si Si O Hf O O Hf O Hf O O Hf O Hf O O O O O Hf Hf O O Hf O O O O Hf O O Hf O O O O O O O Hf Hf O O O O Hf O Hf O Hf Hf O O Hf Hf Hf O O Hf O O Hf O Hf O O O O Hf O Hf O O O O O O O Eu Nb Nb O O O O O O Nb Eu O Eu Nb O O O Eu O O O", "tags": "011100011011011010010101011011011011110001000101111110110001100010011101221111111222212112211211212112111122122121222221122211212222211122112121111111111111111111111111", "positions_angstrom": [[1.367, 3.552, 9.137], [1.001, 4.773, 11.433], [6.79, 5.009, 9.615], [5.485, 7.231, 12.839], [2.68, 0.043, 7.342], [1.785, 3.06, 7.64], [7.221, 2.867, 6.025], [3.623, 0.227, 11.798], [9.027, 9.747, 11.142], [1.906, 1.447, 7.574], [6.314, 10.276, 11.41], [2.844, 9.316, 11.973], [5.672, 4.278, 8.729], [8.878, 8.112, 13.587], [7.739, 6.123, 12.23], [3.459, 10.0, 8.688], [3.445, 2.889, 13.265], [0.466, 3.497, 6.715], [2.461, 7.602, 8.667], [1.922, 2.269, 13.255], [6.526, 1.433, 5.624], [9.112, 6.855, 12.61], [8.234, 2.994, 7.378], [7.686, 10.439, 10.52], [9.153, 5.465, 6.648], [6.13, 5.992, 12.061], [6.672, 1.673, 14.226], [6.089, 9.77, 6.858], [8.059, 1.506, 10.562], [5.14, 0.719, 12.041], [8.081, 5.749, 8.966], [10.438, 8.955, 10.945], [1.597, 2.238, 11.609], [5.876, 3.805, 6.238], [1.685, 0.916, 14.142], [10.009, 7.415, 11.358], [5.931, 6.1, 10.463], [1.844, 3.598, 10.684], [10.291, 7.312, 7.961], [7.688, 7.738, 7.436], [4.943, 3.433, 7.549], [0.897, 3.452, 13.776], [8.811, 6.591, 7.769], [9.366, 3.856, 6.495], [3.839, 0.305, 6.194], [3.564, 8.388, 10.834], [5.399, 0.698, 6.59], [3.414, 3.996, 10.826], [9.466, 3.314, 11.981], [5.375, 4.63, 12.57], [3.21, 8.866, 13.497], [0.058, 4.275, 12.651], [8.014, 2.786, 11.549], [5.242, 8.067, 8.648], [7.334, 3.935, 10.676], [9.923, 5.607, 13.372], [3.756, 8.474, 9.219], [8.5, 3.417, 5.106], [6.584, 8.789, 8.025], [5.195, 2.215, 11.42], [6.159, 2.683, 15.389], [1.533, 9.385, 7.045], [3.312, 3.668, 7.339], [7.314, 9.8, 9.074], [5.422, 0.808, 13.641], [0.505, 9.265, 9.438], [5.182, 1.82, 7.781], [1.002, 0.243, 15.542], [7.345, 2.465, 12.996], [4.365, 3.479, 12.042], [1.046, 8.33, 8.224], [1.224, 9.385, 11.862], [8.49, 9.768, 23.36], [4.992, 0.703, 24.887], [5.094, 4.934, 17.402], [0.532, 3.073, 17.653], [1.471, 9.474, 21.097], [5.021, 5.503, 19.61], [8.511, 9.506, 21.209], [5.082, 9.55, 21.178], [10.224, 2.825, 20.828], [10.238, 5.636, 23.078], [1.486, 4.517, 23.364], [3.24, 0.38, 23.075], [3.238, 5.627, 23.069], [1.564, 7.003, 21.028], [10.24, 0.385, 23.067], [6.795, 4.311, 19.34], [1.555, 5.571, 19.56], [6.74, 7.103, 24.46], [1.488, 0.702, 24.888], [3.408, 6.197, 14.352], [5.165, 0.289, 19.377], [1.486, 3.144, 24.838], [2.099, 2.386, 18.818], [10.173, 4.238, 19.289], [4.985, 3.145, 24.842], [8.486, 5.532, 19.514], [3.238, 3.101, 22.882], [10.094, 9.506, 19.082], [6.744, 2.905, 20.78], [8.487, 5.956, 24.894], [3.416, 9.734, 19.221], [1.414, 4.259, 21.212], [10.448, 6.894, 19.075], [3.33, 4.41, 19.496], [10.239, 8.358, 22.881], [6.739, 8.357, 22.877], [6.729, 8.155, 20.728], [10.24, 7.106, 24.466], [4.989, 5.954, 24.883], [4.962, 7.031, 20.952], [10.24, 3.109, 22.88], [8.489, 4.237, 21.228], [3.24, 7.1, 24.457], [3.239, 8.353, 22.873], [10.241, 1.852, 24.462], [6.741, 0.384, 23.07], [6.74, 1.85, 24.465], [3.018, 2.854, 20.732], [8.518, 1.689, 21.152], [8.49, 0.702, 24.888], [1.489, 9.767, 23.359], [3.24, 1.85, 24.466], [10.326, 8.167, 20.73], [5.12, 4.268, 21.264], [8.489, 8.397, 24.833], [3.245, 8.231, 20.663], [4.988, 8.395, 24.831], [8.491, 3.144, 24.836], [4.989, 4.512, 23.363], [6.74, 5.632, 23.072], [8.49, 4.519, 23.365], [10.109, 9.927, 15.223], [4.781, 1.781, 20.661], [8.513, 7.012, 20.87], [1.492, 8.396, 24.832], [4.991, 9.766, 23.359], [1.393, 1.653, 21.072], [8.486, 0.341, 19.65], [1.491, 5.955, 24.889], [8.56, 5.864, 17.499], [6.734, 3.105, 22.884], [6.902, 1.535, 19.228], [1.45, 4.893, 17.579], [6.424, 8.582, 14.901], [9.659, 3.676, 16.203], [3.102, 5.706, 16.483], [8.168, 9.269, 14.929], [9.281, 5.424, 15.796], [7.721, 0.617, 14.841], [6.809, 9.531, 19.196], [0.809, 1.499, 16.525], [6.654, 6.828, 19.063], [1.7, 9.638, 16.545], [3.197, 6.832, 18.995], [4.423, 7.685, 14.336], [6.669, 7.021, 16.797], [4.672, 1.538, 17.749], [0.015, 8.315, 17.128], [4.912, 3.076, 16.77], [9.984, 1.667, 19.009], [0.22, 6.63, 15.815], [8.352, 8.556, 16.657], [1.475, 0.325, 19.155], [4.528, 7.477, 16.245], [7.619, 5.897, 15.132], [3.362, 3.47, 16.013]]}, "structure_after_r2SCAN": {"cell_angstrom": [10.5, 10.5, 30.0], "elements": "O O Si O Si Si Si O O O O Si O O O O O O O Si O Si O Si O Si Si O O Si O Si O O O O O Si O O Si O Si Si O O Si O O O O Si Si O O O Si O Si O O O O O O O O Si O Si Si O Hf O O Hf O Hf O O Hf O Hf O O O O O Hf Hf O O Hf O O O O Hf O O Hf O O O O O O O Hf Hf O O O O Hf O Hf O Hf Hf O O Hf Hf Hf O O Hf O O Hf O Hf O O O O Hf O Hf O O O O O O O Eu Nb Nb O O O O O O Nb Eu O Eu Nb O O O Eu O O O", "tags": "011100011011011010010101011011011011110001000101111110110001100010011101221111111222212112211211212112111122122121222221122211212222211122112121111111111111111111111111", "positions_angstrom": [[1.367, 3.552, 9.137], [1.022, 4.861, 11.396], [6.779, 5.039, 9.611], [5.567, 7.482, 12.718], [2.68, 0.043, 7.342], [1.785, 3.06, 7.64], [7.221, 2.867, 6.025], [3.674, 0.32, 11.764], [9.041, 9.811, 11.126], [1.906, 1.447, 7.574], [6.344, 10.409, 11.396], [2.868, 9.423, 11.961], [5.672, 4.278, 8.729], [9.07, 8.228, 13.623], [7.783, 6.289, 12.211], [3.459, 10.0, 8.688], [3.517, 3.1, 13.281], [0.466, 3.497, 6.715], [2.461, 7.602, 8.667], [2.02, 2.44, 13.286], [6.526, 1.433, 5.624], [9.17, 6.971, 12.628], [8.234, 2.994, 7.378], [7.706, 10.503, 10.492], [9.153, 5.465, 6.648], [6.17, 6.18, 12.026], [6.702, 1.843, 14.211], [6.089, 9.77, 6.858], [8.106, 1.572, 10.509], [5.171, 0.852, 12.028], [8.081, 5.749, 8.966], [10.466, 9.032, 10.956], [1.692, 2.346, 11.64], [5.876, 3.805, 6.238], [1.859, 1.132, 14.237], [10.071, 7.492, 11.364], [5.958, 6.179, 10.422], [1.887, 3.684, 10.672], [10.291, 7.312, 7.961], [7.688, 7.738, 7.436], [4.943, 3.433, 7.549], [0.938, 3.585, 13.762], [8.811, 6.591, 7.769], [9.366, 3.856, 6.495], [3.839, 0.305, 6.194], [3.547, 8.448, 10.831], [5.399, 0.698, 6.59], [3.446, 4.13, 10.802], [9.522, 3.375, 11.942], [5.424, 4.812, 12.543], [3.212, 8.996, 13.49], [0.084, 4.365, 12.621], [8.068, 2.851, 11.509], [5.242, 8.067, 8.648], [7.351, 4.0, 10.679], [9.951, 5.686, 13.362], [3.756, 8.474, 9.219], [8.5, 3.417, 5.106], [6.584, 8.789, 8.025], [5.206, 2.355, 11.419], [6.209, 2.909, 15.325], [1.533, 9.385, 7.045], [3.312, 3.668, 7.339], [7.314, 9.8, 9.074], [5.463, 0.944, 13.632], [0.505, 9.265, 9.438], [5.182, 1.82, 7.781], [1.151, 0.514, 15.638], [7.381, 2.565, 12.944], [4.417, 3.653, 12.028], [1.046, 8.33, 8.224], [1.247, 9.528, 11.84], [8.78, 10.166, 23.394], [5.282, 1.102, 24.921], [5.362, 5.314, 17.443], [0.758, 3.421, 17.738], [1.755, 9.841, 21.101], [5.302, 5.867, 19.682], [8.795, 9.895, 21.272], [5.378, 9.949, 21.241], [10.501, 3.176, 20.887], [10.527, 6.034, 23.112], [1.775, 4.915, 23.398], [3.53, 0.778, 23.109], [3.528, 6.026, 23.103], [1.855, 7.374, 21.09], [10.53, 0.784, 23.101], [7.087, 4.672, 19.359], [1.831, 5.924, 19.655], [7.03, 7.502, 24.494], [1.778, 1.1, 24.922], [3.765, 6.389, 14.423], [5.456, 0.662, 19.49], [1.775, 3.542, 24.872], [2.33, 2.792, 18.854], [10.425, 4.582, 19.364], [5.274, 3.544, 24.876], [8.766, 5.913, 19.577], [3.527, 3.5, 22.916], [10.308, 9.843, 19.14], [7.032, 3.302, 20.83], [8.777, 6.354, 24.928], [3.75, 10.065, 19.263], [1.692, 4.621, 21.266], [10.707, 7.222, 19.214], [3.614, 4.768, 19.558], [10.528, 8.757, 22.915], [7.028, 8.755, 22.911], [7.013, 8.532, 20.785], [10.529, 7.504, 24.5], [5.279, 6.353, 24.917], [5.233, 7.43, 20.971], [10.53, 3.508, 22.914], [8.756, 4.638, 21.272], [3.53, 7.499, 24.491], [3.529, 8.752, 22.907], [10.53, 2.25, 24.496], [7.03, 0.783, 23.104], [7.03, 2.248, 24.499], [3.256, 3.198, 20.787], [8.796, 2.079, 21.207], [8.78, 1.101, 24.922], [1.779, 10.166, 23.393], [3.529, 2.249, 24.5], [10.604, 8.56, 20.808], [5.452, 4.684, 21.309], [8.778, 8.796, 24.868], [3.512, 8.601, 20.717], [5.278, 8.794, 24.865], [8.781, 3.542, 24.87], [5.278, 4.911, 23.397], [7.03, 6.03, 23.106], [8.779, 4.918, 23.4], [10.268, 10.238, 15.204], [5.038, 2.189, 20.715], [8.783, 7.402, 20.92], [1.781, 8.794, 24.866], [5.28, 10.165, 23.393], [1.662, 2.018, 21.096], [8.758, 0.719, 19.716], [1.781, 6.353, 24.923], [8.926, 6.292, 17.53], [7.024, 3.504, 22.919], [7.164, 1.904, 19.318], [1.605, 5.279, 17.675], [6.619, 8.768, 14.802], [9.872, 3.929, 16.278], [3.303, 6.111, 16.6], [8.369, 9.524, 14.899], [9.511, 5.674, 15.787], [7.788, 0.85, 14.861], [7.095, 9.901, 19.264], [1.014, 1.769, 16.643], [6.949, 7.174, 19.143], [1.808, 9.904, 16.669], [3.443, 7.184, 19.04], [4.62, 7.996, 14.326], [6.828, 7.283, 16.836], [4.896, 1.881, 17.852], [0.128, 8.463, 17.238], [5.119, 3.412, 16.832], [10.226, 2.043, 19.057], [0.467, 6.891, 15.704], [8.492, 8.878, 16.664], [1.773, 0.632, 18.996], [4.683, 7.938, 16.267], [7.775, 6.076, 15.194], [3.511, 3.799, 16.147]]}, "run_times": ["melt and quench of 2 cells with the learned potential PET-MAD, 64 runs (168 atoms): 2,501 to 6,194 s each on 4 vCPUs (AMD EPYC, Intel Xeon).", "r²SCAN relaxation in VASP, 128 runs (168 atoms): 1,434 to 18,487 s each on 16 vCPUs (AMD EPYC, Intel Xeon).", "HSE06 single point in VASP, 4 runs (168 atoms): 1,682 to 2,807 s each on 16 vCPUs (AMD EPYC, Intel Xeon)."]}